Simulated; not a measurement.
{"material": "β-Al₁.₅In₀.₅O₃/β-Ga₂O₃ on β-Al₁.₅In₀.₅O₃(001)", "family": "junctions of β-Ga₂O₃'s alloys", "design": {"substrate": "beta-Al1.5In0.5O3", "face": "001", "first": "beta-Al1.5In0.5O3", "second": "beta-Ga2O3"}, "junction": "β-Al₁.₅In₀.₅O₃/β-Ga₂O₃ on β-Al₁.₅In₀.₅O₃(001)", "structure": "β-gallia", "substrate": "β-Al₁.₅In₀.₅O₃", "face": "(001)", "method": {"program": "dft", "version": "0.2.0 for most permittivities and relaxations of superlattices", "settings": "PAW at 520 eV. Each layer is relaxed in r²SCAN as a strained bulk crystal. Its band edges are those of a dielectric-dependent hybrid, which is PBE0 with its share of exact exchange set once to the inverse of the layer's electronic permittivity in r²SCAN. r²SCAN adds the shifts from a finer k-mesh and from spin–orbit coupling. The potentials at the atoms of an r²SCAN superlattice line up the two layers, whose middles are held while the interfaces relax, and the barriers are the mean of its two interfaces'."}, "check_against_measurements": {"summary": "The barrier for electrons was compared with 10 measured junctions of β-(Al,Ga)₂O₃ on β-Ga₂O₃ (Bhuiyan et al., 2020, 2021 and 2023; Wakabayashi et al., 2018), each a valence offset from photoemission plus measured gaps, with up to 52% Al, which was rounded to eighths. Its mean error was 0.07 eV in a value and 0.12 eV in a change between two junctions, but nine of the ten come from one laboratory and are uncertain by 0.15 to 0.2 eV, and four are on (100), which isn't offered here since its calculated value depends by up to 0.2 eV on where the alloy's cell is cut. The barrier for holes, on which the type of alignment rests, failed its check, and the face's effect, alloys with In or more Al, other substrates and the gaps are unchecked.", "properties": {"barrier for electrons": {"bar": "met", "least_change_taken_as_resolved": "0.2 eV"}}, "failed": {"barrier for holes": "an error in a change of 0.133 eV, against a bar of 0.06 and 0.125 for predicting no change"}}, "warnings": "An alloy is one small ordered cell, the interfaces are undoped, and the atoms don't vibrate. Whether a layer could be grown, or would relax its strain, separate or take another structure, is untested.", "definitions": "The barrier for electrons is the second layer's conduction edge less the first's, and that for holes is the first's valence edge less the second's. Of the four methods, the last is the result, and the only one that the check against measurements speaks of. The substrate only sets the lattice in the plane. Strain is positive under tension, against a lattice that in an alloy is interpolated linearly between calculated ones.", "barriers_from_the_first_layer_into_the_second_eV": {"r²SCAN": {"electrons": -0.772, "holes": 0.102}, "HSE06": {"electrons": -0.647, "holes": 0.066}, "dielectric-dependent hybrid": {"electrons": -0.811, "holes": -0.256}, "that hybrid with spin–orbit coupling": {"electrons": -0.811, "holes": -0.256}}, "calculated_alignment": "straddling (type I)", "layers": [{"material": "β-Al₁.₅In₀.₅O₃", "is_an_ordered_model_of_an_alloy": true, "strains_along_the_cell_vectors_in_the_plane_percent": [0.0, 0.0], "principal_strains_in_the_plane_percent": [0.0, 0.0], "strain_along_the_growth_percent": 0.66, "mean_bonds_A": {"In–O": 2.14, "Al–O": 1.969, "Al–O in tetrahedra": 1.774}, "electronic_permittivity_r2scan": 3.22, "share_of_exact_exchange": 0.311, "orbitals_of_the_edges_r2scan": {"valence": {"O 2p": 0.969, "Al 3p": 0.02}, "conduction": {"O 2s": 0.282, "O 2p": 0.093, "In 5s": 0.324, "In 5p": 0.02, "Al 3s": 0.274, "Al 3p": 0.008}}, "gap_eV": {"r²SCAN": 3.688, "HSE06": 4.748, "dielectric-dependent hybrid": 6.103, "that hybrid with spin–orbit coupling": 6.105}, "structure_before_relaxing_A": {"symbols": ["O", "O", "O", "O", "O", "O", "O", "O", "O", "O", "O", "O", "In", "Al", "In", "Al", "Al", "Al", "Al", "Al"], "cell": [[12.283, 0.0, 0.0], [0.0, 3.035, 0.0], [-1.299988, 0.0, 5.623701]], "positions": [[1.883696, 0.0, 0.618607], [8.025196, 1.5175, 0.618607], [5.758271, 0.0, 1.445291], [11.899771, 1.5175, 1.445291], [9.589946, 0.0, 2.457557], [3.448446, 1.5175, 2.457557], [1.393066, 0.0, 3.166144], [7.534566, 1.5175, 3.166144], [5.224741, 0.0, 4.17841], [-0.916759, 1.5175, 4.17841], [9.099316, 0.0, 5.005094], [2.957816, 1.5175, 5.005094], [7.698584, 0.0, 1.765842], [1.557084, 1.5175, 1.765842], [3.284428, 0.0, 3.857859], [9.425928, 1.5175, 3.857859], [10.911032, 0.0, 1.152859], [4.769532, 1.5175, 1.152859], [0.07198, 0.0, 4.470842], [6.21348, 1.5175, 4.470842]]}, "structure_after_relaxing_A": {"symbols": ["O", "O", "O", "O", "O", "O", "O", "O", "O", "O", "O", "O", "In", "Al", "In", "Al", "Al", "Al", "Al", "Al"], "cell": [[12.283, 0.0, 0.0], [0.0, 3.035, 0.0], [-1.245511, 0.0, 5.660854]], "positions": [[1.686564, -0.0, 0.547674], [8.065881, 1.5175, 0.523594], [5.5726, -0.0, 1.446389], [11.870953, 1.5175, 1.430601], [9.796638, 0.0, 2.56557], [3.317585, 1.5175, 2.233616], [1.24085, -0.0, 3.095284], [7.719904, 1.5175, 3.427238], [5.464888, 0.0, 4.214465], [-0.833464, 1.5175, 4.230254], [9.350925, 0.0, 5.11318], [2.971608, 1.5175, 5.13726], [7.7164, 0.0, 1.879726], [1.423045, 1.5175, 1.678106], [3.321088, -0.0, 3.781128], [9.614444, 1.5175, 3.982748], [10.989992, 0.0, 1.194553], [4.70456, 1.5175, 1.128054], [0.047496, -0.0, 4.466301], [6.332928, 1.5175, 4.5328]]}}, {"material": "β-Ga₂O₃", "is_an_ordered_model_of_an_alloy": false, "strains_along_the_cell_vectors_in_the_plane_percent": [0.24, -0.13], "principal_strains_in_the_plane_percent": [-0.13, 0.24], "strain_along_the_growth_percent": -0.07, "mean_bonds_A": {"Ga–O": 1.998, "Ga–O in tetrahedra": 1.844}, "electronic_permittivity_r2scan": 3.77, "share_of_exact_exchange": 0.265, "orbitals_of_the_edges_r2scan": {"valence": {"O 2p": 0.986, "Ga 4p": 0.005, "Ga 3d": 0.007}, "conduction": {"O 2s": 0.318, "O 2p": 0.009, "Ga 4s": 0.66, "Ga 4p": 0.012}}, "gap_eV": {"r²SCAN": 3.019, "HSE06": 4.167, "dielectric-dependent hybrid": 5.037, "that hybrid with spin–orbit coupling": 5.037}, "structure_before_relaxing_A": {"symbols": ["O", "O", "O", "O", "O", "O", "O", "O", "O", "O", "O", "O", "Ga", "Ga", "Ga", "Ga", "Ga", "Ga", "Ga", "Ga"], "cell": [[12.283, 0.0, 0.0], [0.0, 3.035, 0.0], [-1.38619, 0.0, 5.639306]], "positions": [[1.874214, 0.0, 0.620324], [8.015714, 1.5175, 0.620324], [5.736117, 0.0, 1.449302], [11.877617, 1.5175, 1.449302], [9.552276, 0.0, 2.464377], [3.410776, 1.5175, 2.464377], [1.344534, 0.0, 3.174929], [7.486034, 1.5175, 3.174929], [5.160693, 0.0, 4.190004], [-0.980807, 1.5175, 4.190004], [9.022596, 0.0, 5.018982], [2.881096, 1.5175, 5.018982], [7.671516, 0.0, 1.770742], [1.530016, 1.5175, 1.770742], [3.225294, 0.0, 3.868564], [9.366794, 1.5175, 3.868564], [10.893361, 0.0, 1.156058], [4.751861, 1.5175, 1.156058], [0.003449, 0.0, 4.483248], [6.144949, 1.5175, 4.483248]]}, "structure_after_relaxing_A": {"symbols": ["O", "O", "O", "O", "O", "O", "O", "O", "O", "O", "O", "O", "Ga", "Ga", "Ga", "Ga", "Ga", "Ga", "Ga", "Ga"], "cell": [[12.283, 0.0, 0.0], [0.0, 3.035, 0.0], [-1.384437, 0.0, 5.637196]], "positions": [[1.86459, -0.0, 0.613808], [8.00609, 1.5175, 0.613808], [5.743113, -0.0, 1.445921], [11.884613, 1.5175, 1.445921], [9.548714, -0.0, 2.459439], [3.407214, 1.5175, 2.459439], [1.349849, 0.0, 3.177757], [7.491349, 1.5175, 3.177757], [5.15545, -0.0, 4.191275], [-0.98605, 1.5175, 4.191275], [9.033974, 0.0, 5.023388], [2.892474, 1.5175, 5.023388], [7.655692, -0.0, 1.772954], [1.514192, 1.5175, 1.772954], [3.242871, 0.0, 3.864242], [9.384371, 1.5175, 3.864242], [10.888735, -0.0, 1.158656], [4.747235, 1.5175, 1.158656], [0.009829, -0.0, 4.47854], [6.151329, 1.5175, 4.47854]]}}], "superlattice": {"thicknesses_A": {"β-Al₁.₅In₀.₅O₃": 14.2, "β-Ga₂O₃": 14.1}, "atoms_held": [1, 4, 7, 10, 13, 16, 19, 21, 23, 25, 26, 28, 31, 34, 37, 39, 41, 44, 46, 48, 51, 53, 54, 56, 58, 60, 63, 66, 69, 72, 75, 78, 80, 82, 85, 88, 91, 93, 95, 98], "structure_before_relaxing_A": {"symbols": ["O", "O", "O", "O", "O", "O", "O", "O", "O", "O", "O", "O", "O", "O", "O", "O", "O", "O", "O", "O", "O", "O", "O", "O", "O", "O", "O", "O", "O", "O", "In", "In", "In", "Al", "Al", "Al", "In", "In", "Al", "Al", "Al", "Al", "Al", "Al", "Al", "Al", "Al", "Al", "Al", "Al", "O", "O", "O", "O", "O", "O", "O", "O", "O", "O", "O", "O", "O", "O", "O", "O", "O", "O", "O", "O", "O", "O", "O", "O", "O", "O", "O", "O", "O", "O", "Ga", "Ga", "Ga", "Ga", "Ga", "Ga", "Ga", "Ga", "Ga", "Ga", "Ga", "Ga", "Ga", "Ga", "Ga", "Ga", "Ga", "Ga", "Ga", "Ga"], "cell": [[12.283, 0.0, 0.0], [0.0, 3.035, 0.0], [5.70813, 0.0, 28.245125]], "positions": [[1.686564, 0.0, 0.547674], [12.724053, 0.0, 6.208528], [11.478542, 0.0, 11.869382], [8.065881, 1.5175, 0.523594], [6.82037, 1.5175, 6.184448], [5.574859, 1.5175, 11.845302], [5.5726, 0.0, 1.446389], [4.327089, 0.0, 7.107243], [3.081578, 0.0, 12.768097], [11.870953, 1.5175, 1.430601], [10.625442, 1.5175, 7.091455], [9.379931, 1.5175, 12.752309], [9.796638, 0.0, 2.56557], [8.551127, 0.0, 8.226424], [7.305616, 0.0, 13.887278], [3.317585, 1.5175, 2.233616], [2.072074, 1.5175, 7.89447], [13.109563, 1.5175, 13.555324], [1.24085, 0.0, 3.095284], [12.278339, 0.0, 8.756138], [7.719904, 1.5175, 3.427238], [6.474393, 1.5175, 9.088092], [5.464888, 0.0, 4.214465], [4.219377, 0.0, 9.875319], [11.449536, 1.5175, 4.230254], [10.204025, 1.5175, 9.891108], [9.350925, 0.0, 5.11318], [8.105414, 0.0, 10.774034], [2.971608, 1.5175, 5.13726], [14.009097, 1.5175, 10.798114], [7.7164, 0.0, 1.879726], [6.470889, 0.0, 7.54058], [5.225378, 0.0, 13.201434], [1.423045, 1.5175, 1.678106], [12.460534, 1.5175, 7.33896], [11.215023, 1.5175, 12.999814], [3.321088, 0.0, 3.781128], [2.075577, 0.0, 9.441982], [9.614444, 1.5175, 3.982748], [8.368933, 1.5175, 9.643602], [10.989992, 0.0, 1.194553], [9.744481, 0.0, 6.855407], [8.49897, 0.0, 12.516261], [4.70456, 1.5175, 1.128054], [3.459049, 1.5175, 6.788908], [14.496538, 1.5175, 12.449762], [12.330496, 0.0, 4.466301], [11.084985, 0.0, 10.127155], [6.332928, 1.5175, 4.5328], [5.087417, 1.5175, 10.193654], [10.341594, 0.0, 17.584541], [8.957157, 0.0, 23.221737], [4.200094, 1.5175, 17.584541], [15.098657, 1.5175, 23.221737], [14.220117, 0.0, 18.416654], [12.83568, 0.0, 24.05385], [8.078617, 1.5175, 18.416654], [6.69418, 1.5175, 24.05385], [5.742718, 0.0, 19.430172], [16.641281, 0.0, 25.067368], [11.884218, 1.5175, 19.430172], [10.499781, 1.5175, 25.067368], [11.21129, 0.0, 14.511294], [9.826853, 0.0, 20.14849], [8.442416, 0.0, 25.785686], [5.06979, 1.5175, 14.511294], [15.968353, 1.5175, 20.14849], [14.583916, 1.5175, 25.785686], [15.016891, 0.0, 15.524812], [13.632454, 0.0, 21.162008], [12.248017, 0.0, 26.799204], [8.875391, 1.5175, 15.524812], [7.490954, 1.5175, 21.162008], [6.106517, 1.5175, 26.799204], [6.612415, 0.0, 16.356925], [5.227978, 0.0, 21.994121], [16.126541, 0.0, 27.631317], [12.753915, 1.5175, 16.356925], [11.369478, 1.5175, 21.994121], [9.985041, 1.5175, 27.631317], [3.849696, 0.0, 18.743687], [14.748259, 0.0, 24.380883], [9.991196, 1.5175, 18.743687], [8.606759, 1.5175, 24.380883], [13.104312, 0.0, 15.197779], [11.719875, 0.0, 20.834975], [10.335438, 0.0, 26.472171], [6.962812, 1.5175, 15.197779], [5.578375, 1.5175, 20.834975], [16.476938, 1.5175, 26.472171], [7.082739, 0.0, 18.129389], [5.698302, 0.0, 23.766585], [13.224239, 1.5175, 18.129389], [11.839802, 1.5175, 23.766585], [9.87127, 0.0, 15.812077], [8.486833, 0.0, 21.449273], [7.102396, 0.0, 27.086469], [3.72977, 1.5175, 15.812077], [14.628333, 1.5175, 21.449273], [13.243896, 1.5175, 27.086469]]}, "structure_after_relaxing_A": {"symbols": ["O", "O", "O", "O", "O", "O", "O", "O", "O", "O", "O", "O", "O", "O", "O", "O", "O", "O", "O", "O", "O", "O", "O", "O", "O", "O", "O", "O", "O", "O", "In", "In", "In", "Al", "Al", "Al", "In", "In", "Al", "Al", "Al", "Al", "Al", "Al", "Al", "Al", "Al", "Al", "Al", "Al", "O", "O", "O", "O", "O", "O", "O", "O", "O", "O", "O", "O", "O", "O", "O", "O", "O", "O", "O", "O", "O", "O", "O", "O", "O", "O", "O", "O", "O", "O", "Ga", "Ga", "Ga", "Ga", "Ga", "Ga", "Ga", "Ga", "Ga", "Ga", "Ga", "Ga", "Ga", "Ga", "Ga", "Ga", "Ga", "Ga", "Ga", "Ga"], "cell": [[12.283, 0.0, 0.0], [0.0, 3.035, 0.0], [5.70813, 0.0, 28.245125]], "positions": [[1.735513, 0.0, 0.643116], [12.724053, 0.0, 6.208528], [11.515701, 0.0, 11.877276], [8.077794, 1.5175, 0.49104], [6.82037, 1.5175, 6.184448], [5.587377, 1.5175, 11.81416], [5.54559, 0.0, 1.407244], [4.327089, 0.0, 7.107243], [3.030741, 0.0, 12.723571], [11.877136, 1.5175, 1.418409], [10.625442, 1.5175, 7.091455], [9.416767, 1.5175, 12.787573], [9.786171, 0.0, 2.567075], [8.551127, 0.0, 8.226424], [7.254444, 0.0, 13.799251], [3.334157, 1.5175, 2.237169], [2.072074, 1.5175, 7.89447], [13.118455, 1.5175, 13.685388], [1.247684, 0.0, 3.115368], [12.278339, 0.0, 8.756138], [7.70921, 1.5175, 3.406607], [6.474393, 1.5175, 9.088092], [5.471277, 0.0, 4.215492], [4.219377, 0.0, 9.875319], [11.448933, 1.5175, 4.218636], [10.204025, 1.5175, 9.891108], [9.350925, 0.0, 5.11318], [8.126184, 0.0, 10.773565], [2.971608, 1.5175, 5.13726], [13.968534, 1.5175, 10.803929], [7.696569, 0.0, 1.843169], [6.470889, 0.0, 7.54058], [5.141948, 0.0, 13.133361], [1.426262, 1.5175, 1.742738], [12.460534, 1.5175, 7.33896], [11.277246, 1.5175, 13.018497], [3.349244, 0.0, 3.781224], [2.075577, 0.0, 9.441982], [9.603325, 1.5175, 3.975438], [8.368933, 1.5175, 9.643602], [10.978016, 0.0, 1.207099], [9.744481, 0.0, 6.855407], [8.525597, 0.0, 12.506302], [4.683114, 1.5175, 1.062863], [3.459049, 1.5175, 6.788908], [14.431155, 1.5175, 12.479951], [12.330496, 0.0, 4.466301], [11.094646, 0.0, 10.131387], [6.332928, 1.5175, 4.5328], [5.081497, 1.5175, 10.178759], [10.36868, 0.0, 17.589259], [8.957157, 0.0, 23.221737], [4.17552, 1.5175, 17.588617], [15.098657, 1.5175, 23.221737], [14.220117, 0.0, 18.416654], [12.843645, 0.0, 24.065744], [8.078617, 1.5175, 18.416654], [6.696401, 1.5175, 24.031899], [5.742718, 0.0, 19.430172], [16.646259, 0.0, 25.085258], [11.884218, 1.5175, 19.430172], [10.488814, 1.5175, 25.052562], [11.151411, 0.0, 14.412978], [9.826853, 0.0, 20.14849], [8.430596, 0.0, 25.783854], [5.056734, 1.5175, 14.652849], [15.968353, 1.5175, 20.14849], [14.607392, 1.5175, 25.793422], [14.944217, 0.0, 15.480527], [13.632454, 0.0, 21.162008], [12.211891, 0.0, 26.776734], [8.919732, 1.5175, 15.570231], [7.490954, 1.5175, 21.162008], [6.118181, 1.5175, 26.757924], [6.660066, 0.0, 16.358255], [5.227978, 0.0, 21.994121], [16.217696, 0.0, 27.730657], [12.721462, 1.5175, 16.316406], [11.369478, 1.5175, 21.994121], [9.974722, 1.5175, 27.616603], [3.849696, 0.0, 18.743687], [14.778061, 0.0, 24.382025], [9.991196, 1.5175, 18.743687], [8.594363, 1.5175, 24.372042], [13.011963, 0.0, 15.120571], [11.719875, 0.0, 20.834975], [10.306041, 0.0, 26.444031], [7.035767, 1.5175, 15.213713], [5.578375, 1.5175, 20.834975], [16.483446, 1.5175, 26.538809], [7.090188, 0.0, 18.132883], [5.698302, 0.0, 23.766585], [13.208132, 1.5175, 18.104956], [11.839802, 1.5175, 23.766585], [9.908749, 0.0, 15.809495], [8.486833, 0.0, 21.449273], [7.087203, 0.0, 27.091766], [3.638245, 1.5175, 15.850894], [14.628333, 1.5175, 21.449273], [13.214794, 1.5175, 27.011987]]}}, "run_times": ["r²SCAN relaxation of a strained layer in the DFT code (20 atoms): 17 s on 16 vCPUs (AMD EPYC).", "r²SCAN bands and permittivity of a strained layer in the DFT code (20 atoms): 182 s on 16 vCPUs (AMD EPYC).", "r²SCAN, HSE06, dielectric-dependent hybrid and spin–orbit levels of a strained layer in the DFT code (20 atoms): 105 s on 16 vCPUs (Intel Xeon).", "r²SCAN relaxation of a strained layer in the DFT code (20 atoms): 29 s on 16 vCPUs (AMD EPYC).", "r²SCAN bands and permittivity of a strained layer in the DFT code (20 atoms): 76 s on 16 vCPUs (AMD EPYC).", "r²SCAN, HSE06, dielectric-dependent hybrid and spin–orbit levels of a strained layer in the DFT code (20 atoms): 64 s on 16 vCPUs (AMD EPYC).", "r²SCAN relaxation of the superlattice (100 atoms): 101 s on 16 vCPUs (AMD EPYC)."]}